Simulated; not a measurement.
{"formula": "YMgCu2", "space_group": "P6_3/mmc", "property": "surface energy and work function", "of": {"face": "(1 0 -1 0)", "termination": "half a plane of Mg, with YCu2 at 1.31 Å beneath it as cut"}, "method": {"name": "r²SCAN on a slab", "program": "dft", "known_error": "In our r²SCAN tests, work functions were 0.2 eV too low on average and up to 0.7 (37 faces of 16 crystals), and five elements' mean surface energies within 21% of measurement; compounds' are untested."}, "notes": ["The surface stress is rough: in our test on one face of a metal, it went from 0.8 to 1.9 N/m with the mesh and the thickness.", "The cut leaves half of one plane on each side, and a face that ends in a whole plane can have very different values.", "The cut breaks 15.9 Mg–Cu (2.72 Å), 15.9 Y–Mg (3.34 Å), 10.6 Y–Cu (2.94 Å) and 5.3 Cu–Cu (3.01 Å) bonds per nm², for the two new faces together.", "The slab is bare and stoichiometric. A learned potential (PET-OMat) chose its cut and starting positions, from which r²SCAN relaxed it. A reconstruction may have been missed, and no other thickness was tried."], "caution": "The crystal's structure or ground state is in some doubt; see the notes after the results.", "values": {"surface_energy_J_per_m2": 1.26, "work_function_eV": 3.37, "tensile_surface_stress_averaged_over_directions_N_per_m": 1.1, "outer_atoms_move_out_from_slab_middle_A": {"Mg": -0.07}}, "structure": {"cell": {"a": 4.525, "c": 8.354}, "sites": [["Y", "2c", "1/3", "2/3", 0.25], ["Mg", "2a", 0, 0, 0], ["Cu", "4f", "1/3", "2/3", 0.5896]], "relaxed_in": "r²SCAN", "starting_structure": "a calculated one from the Alexandria database", "slab": {"atoms": 48, "thickness_A": 11.8, "surface_cell": {"a": 8.35, "b": 9.05, "gamma": 90.0}}}, "ground_state": {"method": "r²SCAN", "program": "dft", "energy_above_hull_meV_per_atom": 20, "magnetic_order": "none"}, "notes_on_the_results": {"notes": ["Another cut of this face gives 1.25 J/m², as the mean of its two sides.", "The remaining notes are on the crystal's structure and ground state.", "Learned potentials relaxed some other structures of this formula and put them higher, and DFT didn't calculate them, so one may still be lower."]}, "run_times": {"this_property": ["The learned potential PET-OMat, first guess at the structure, which DFT may not use (8 atoms): 8 s on 4 vCPUs (Intel Xeon).", "The learned potential PET-OMat, screening and relaxations of candidate slabs, 3 runs (at most 112 atoms): from 42 s (1 face) to 3.2 min (13 faces) on 16 vCPUs (Intel Xeon), summing to 4.6 min.", "r²SCAN relaxation in a fixed cell, 5 runs (cell with vacuum): from 19 s (16 atoms, 64 k-points, 4 steps) to 98 s (48 atoms, 20 k-points, 4 steps) on 16 vCPUs, summing to 4.7 min.", "r²SCAN single point, 4 runs: from 10 s (8 atoms, 1,152 k-points) to 81 s (8 atoms, 1,368 k-points) on 4 vCPUs (AMD EPYC), summing to 2.7 min.", "r²SCAN single point, 6 runs: from 23 s (16 atoms, 714 k-points) to 65 s (48 atoms, 42 k-points, cell with vacuum) on 16 vCPUs (AMD EPYC), summing to 4.4 min.", "Together these used 3.9 vCPU-hours.", "These runs were for 5 cuts of its faces together."]}}